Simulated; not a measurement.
{"formula": "MnPd2Ag", "space_group": "P4/mmm", "property": "magnetocrystalline anisotropy and orbital moments", "method": {"name": "r²SCAN with spin–orbit coupling, in the projected form, by second variation, summed by tetrahedra", "program": "dft", "known_error": "On 20 ferromagnetic metals in our tests, given their measured structures and orders, it had the measured easy direction for 16 and the anisotropy constant within a factor of two for 10, but another order can reverse its sign. r²SCAN has no unique form for spins that can tilt. On 60 random magnets with small cells, in the DFT code but with smearing, older PAW data and coarser k-meshes, the spin–orbit part in its multicollinear form, which we trust less, differed from the projected form's by a median of 21%, and had the other sign for 6. In the projected form, second variation came within 10% of self-consistent runs for 56 of the 58 of those that had both."}, "notes": ["The anisotropy is for 0 K, and includes the dipolar energy. We haven't tested the orbital moments against measurements.", "The remaining notes are on the crystal's structure and ground state.", "r²SCAN can give a metal moments that are too large, or that the real one lacks, and can choose the wrong order."], "values": {"anisotropy_constant_MJ_per_m3": -0.22, "anisotropy_energy_meV_per_magnetic_atom": -0.084, "easy_plane_at_right_angles_to": "c", "direction_is_clear_of_the_k_point_error": true, "field_that_turns_it_out_of_the_plane_T": 0.63, "spin_magnetisation_T": 0.87, "orbital_moments_μB": {"spins along c": {"Mn": 0.01, "Pd": 0.01, "Ag": 0.004}, "spins along a": {"Mn": 0.011, "Pd": 0.008, "Ag": 0.004}}}, "structure": {"cell": {"a": 4.087, "c": 3.702}, "sites": [["Mn", "1a", 0, 0, 0], ["Pd", "2e", 0, 0.5, 0.5], ["Ag", "1c", 0.5, 0.5, 0]], "relaxed_in": "r²SCAN", "starting_structure": "a calculated one from the Alexandria database"}, "ground_state": {"method": "r²SCAN", "program": "dft", "energy_above_hull_meV_per_atom": 35, "magnetic_order": "ferromagnetic"}, "notes_on_the_results": {"notes": ["Spin–orbit coupling is added to the collinear state by second variation. In r²SCAN the spin moments within atomic spheres are Mn 4.26, Pd 0.14 μB.", "The spins lie in the plane at right angles to c. Along c they cost 0.084 meV per magnetic atom more, so K = −0.218 MJ/m³, to within about 0.013 from the k-points and how they are summed.", "In meV per magnetic atom, the energy along a less that along c is made of −0.106 from spin–orbit coupling in second variation with smearing, +0.002 from removing the smearing and +0.020 from the dipolar fields between the atoms (without a sample's shape). Half the change in each element's spin–orbit energy is Mn −0.083, Pd −0.045, Ag +0.019. That splits what two elements cause together equally between them, and would add up to the first part if second order were exact.", "Orbital moments are means over a site's atoms, projected on orthogonalised (Löwdin) atomic orbitals, in second variation, and positive where parallel to the atom's spin.", "As a magnet it has no easy axis, and so no magnetic hardness.", "The dipolar part is summed over the spin density of the run without spin–orbit coupling. It leaves out each atom's field on itself, taking an atom to be all the points that lie nearest to it. With touching spheres as the atoms, it would be +0.019 meV per magnetic atom, in place of +0.020.", "In its projected form, r²SCAN sees the spin density only along the direction that is being tested, so a tilt of the spins away from that direction has no exchange field.", "The finest k-mesh has 5,488 points. The directions' energies are summed on it by tetrahedra, which have no smearing but converge more slowly with the k-mesh. The density, the spin and orbital moments and the elements' shares have a Gaussian smearing of 0.1 eV. The PAW data and the cutoff, of 528 eV, are the defaults of the DFT code."]}, "run_times": {"this_property": ["r²SCAN single point (4 atoms, 686 k-points, spin-polarised): 22 s on 4 vCPUs (Intel Xeon).", "NumPy and SciPy, dipolar sum over the spin density: 2 s on 4 vCPUs (Intel Xeon).", "r²SCAN single point with force-theorem magnetic anisotropy, continued from the converged state (4 atoms, 686 k-points, 5,488-point k-mesh for the non-self-consistent bands, spin-polarised): 2.9 min on 4 vCPUs (Intel Xeon).", "Together these used 13 vCPU-minutes."]}}